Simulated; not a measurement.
{"formula": "Li3Cu2FeO6", "space_group": "C2/m", "property": "effective masses", "method": {"name": "r²SCAN+U without spin–orbit coupling or phonons, as the bare bands' conductivity masses, averaged over each edge's carriers at 300 K", "program": "The DFT code and BoltzTraP2 26.3.1"}, "notes": ["A carrier's mass is the harmonic mean over directions.", "The distance to the next band is the least at one k-point, among the states within 0.1 eV of the edge.", "The moments are held in their order, which a real crystal may have lost at 300 K. Another order, even of nearly the same energy, can halve or double a heavy mass.", "Values are capped at 50 mₑ. A heavier mass is only rough, and the interpolation's noise can make it far too light.", "These masses can depend strongly on the U, and with the same U two codes differed by a quarter in one of our tests. Real carriers in such a crystal may hop as small polarons, which are left out.", "The remaining notes are on the crystal's structure and ground state.", "r²SCAN binds monovalent Cu in oxides too weakly against divalent Cu and the metal, by about 0.1 eV for each Cu atom in our test against measurement. So it makes Cu₂O unstable against CuO and Cu, though the real one is stable.", "r²SCAN+U can choose the wrong magnetic order, or give one to a crystal that really has none."], "caution": "Some of these results are doubtful; see the notes after them.", "structure": {"cell": {"a": 12.734, "b": 2.912, "c": 5.837, "beta": 103.78}, "sites": [["Li", "2a", 0, 0, 0], ["Li", "4i", 0.3294, 0, 0.6669], ["Cu", "4i", 0.333, 0, 0.165], ["Fe", "2c", 0, 0, 0.5], ["O", "4i", 0.1642, 0, 0.5976], ["O", "4i", 0.1727, 0, 0.0703], ["O", "4i", 0.496, 0, 0.2571]], "relaxed_in": "r²SCAN+U (U = 2.5 eV on Fe)", "starting_structure": "a calculated one from the Materials Project"}, "values": {"electron_mass_mₑ": 3.2, "electron_masses_by_direction_mₑ": {"along b": 1.6, "at 24° from [101]": 3.3, "at 18° from [10−1]": 36}, "electron_density_of_states_mass_mₑ": 7.4, "effective_density_of_conduction_states_at_300_K_per_cm3": 5.1e+20, "distance_to_the_next_conduction_band_of_its_spin_eV": 0.03, "hole_mass_mₑ": 2.3, "hole_masses_by_direction_mₑ": {"along b": 0.82, "at 22° from [101]": 10, "at 19° from [10−1]": "over 50"}, "hole_density_of_states_mass_mₑ": 4.7, "effective_density_of_valence_states_at_300_K_per_cm3": 2.6e+20, "distance_to_the_next_valence_band_of_its_spin_eV": 0.06}, "ground_state": {"method": "r²SCAN+U", "program": "dft", "energy_above_hull_meV_per_atom": 26, "magnetic_order": "antiferromagnetic"}, "notes_on_the_results": {"notes": ["Holes: 0.82 mₑ along b, 10.2 at 22° from [101] and 2800 at 19° from [10−1], with a harmonic mean of 2.27. Their density-of-states mass, with all bands and valleys, is 4.71 mₑ. At the edge's own wavevector, the next band of its spin lies 0.11 eV lower. Among the states within 0.1 eV of the edge, that vertical distance falls to about 0.06 eV.", "The gap of these bands, 0.84 eV, is well under HSE06's, 2.08, but HSE06 can overstate the gaps of such compounds, so either may be the nearer.", "The magnetic cell is twice as large as the crystal's primitive cell. That folds the bands, so the next band can be the same one, brought from another wavevector.", "The remaining notes are on the crystal's structure and ground state.", "The crystal has moments on Cu, which has no U, and in our tests on such compounds the gap in r²SCAN+U was typically a third of HSE06's."], "on_the_method": {"known_error": "We have no test on magnets or on bands as narrow as its electrons', whose masses depend strongly on the functional and the U, and whose real carriers often hop as small polarons."}}, "run_times": {"this_property": ["r²SCAN+U single point with band energies, 6 runs (24 atoms, 180 k-points, spin-polarised): from 19 s (bands at 1 k-point) to 75 s (bands at 297 k-points) on 16 vCPUs (Intel Xeon), summing to 4.9 min.", "BoltzTraP2, band interpolation and Boltzmann transport (24 atoms, 16 bands, 605 irreducible k-points): 12 s on 4 vCPUs (Intel Xeon).", "Together these used 79 vCPU-minutes."]}}